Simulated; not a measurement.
{"formula": "Sc2GeI2", "space_group": "R-3m", "property": "effective masses", "method": {"name": "r²SCAN+rVV10 without spin–orbit coupling or phonons, as the bare bands' conductivity masses, averaged over each edge's carriers at 300 K", "program": "The DFT code and BoltzTraP2 26.3.1", "known_error": "In our tests against HSE06 with spin–orbit coupling, r²SCAN's mean masses were 8% off for the electrons of 12 semiconductors and 13% off for the holes of nine, which were mostly too light."}, "notes": ["A carrier's mass is the harmonic mean over directions.", "The distance to the next band is the least at one k-point, among the states within 0.1 eV of the edge.", "Spin–orbit coupling on its heavy atoms can change the masses markedly.", "Spin–orbit coupling splits a degenerate valence top, and can make the holes' density-of-states mass lighter.", "Coordinates of k are in the reciprocal axes of the conventional cell.", "The remaining notes are on the crystal's structure and ground state.", "With spin–orbit coupling a gap in r²SCAN+rVV10 is usually too narrow, so it needn't be nearer the real one than the gap without."], "caution": "The crystal's structure or ground state is in some doubt; see the notes after the results.", "values": {"electron_mass_mₑ": 0.47, "electron_masses_by_direction_mₑ": {"in the ab plane": 0.32, "along c": 6.0}, "electron_density_of_states_mass_mₑ": 2.0, "effective_density_of_conduction_states_at_300_K_per_cm3": 7.3e+19, "conduction_bottom_at": "zone-boundary point k = (0.5, 0, 0.5)", "distance_to_the_next_conduction_band_eV": 1.94, "hole_mass_mₑ": 0.64, "hole_masses_by_direction_mₑ": {"in the ab plane": 0.44, "along c": 8.2}, "hole_density_of_states_mass_mₑ": 1.5, "effective_density_of_valence_states_at_300_K_per_cm3": 4.6e+19, "valence_top_at": "Γ", "distance_to_the_next_valence_band_eV": 0.0}, "structure": {"cell": {"a": 3.996, "c": 30.61}, "sites": [["Sc", "6c", 0, 0, 0.3807], ["Ge", "3a", 0, 0, 0], ["I", "6c", 0, 0, 0.2239]], "relaxed_in": "r²SCAN+rVV10", "starting_structure": "a calculated one, made by putting other elements into a structure from the Materials Project or the Crystallography Open Database and relaxing it with the learned potential PET-OMat"}, "ground_state": {"method": "r²SCAN+rVV10", "program": "dft", "energy_above_hull_meV_per_atom": 0, "magnetic_order": "none"}, "notes_on_the_results": {"notes": ["Two bands meet at the valence top, to within 5 meV.", "The remaining notes are on the crystal's structure and ground state.", "In r²SCAN+rVV10, a gap as narrow as this crystal's is often half the real one, or less.", "Spin–orbit coupling takes the ground state's density of states at the Fermi level from 0.00 to 0.03 per eV per atom."]}, "run_times": {"this_property": ["r²SCAN+rVV10 single point with band energies (5 atoms, 169 k-points, bands at 49 k-points): 10 s on 4 vCPUs (Intel Xeon).", "r²SCAN+rVV10 single point with band energies, 5 runs (5 atoms, 169 k-points): from 7 s (bands at 205 k-points) to 37 s (bands at 320 k-points) on 16 vCPUs (Intel Xeon), summing to 75 s.", "BoltzTraP2, band interpolation and Boltzmann transport (5 atoms, 3 bands, 723 irreducible k-points): 40 s on 4 vCPUs (AMD EPYC).", "Together these used 23 vCPU-minutes."]}}